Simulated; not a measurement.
{"formula": "SrCuAu", "space_group": "P-6m2", "property": "Mössbauer parameters", "of": {"nucleus": "197Au"}, "method": {"name": "r²SCAN", "program": "dft", "known_error": "Those of linear gold(I) were 11 to 38% too small, and those of square-planar gold(III) up to 1.9 mm/s off, most of all where the measured one is near zero."}, "notes": ["Spin–orbit coupling is left out, which can move the gradients at and beside Au. In our tests it moved some heavy elements' by next to nothing, and Bi's in Bi₂Se₃ by over half.", "The line was fitted to shifts from −1.47 to +2.45 mm/s, so one outside that range may be further off."], "values": {"sites": {"Au": {"isomer_shift_mm_per_s": null, "quadrupole_splitting_mm_per_s": 2.62, "Vzz_1e21_V_per_m2": 24.7, "asymmetry": 0, "Vzz_axis": "along c"}}}, "structure": {"cell": {"a": 4.451, "c": 4.153}, "sites": [["Sr", "1a", 0, 0, 0], ["Cu", "1d", "1/3", "2/3", 0.5], ["Au", "1f", "2/3", "1/3", 0.5]], "relaxed_in": "r²SCAN", "starting_structure": "a calculated one from the Alexandria database"}, "ground_state": {"method": "r²SCAN", "program": "dft", "energy_above_hull_meV_per_atom": 63, "magnetic_order": "none"}, "notes_on_the_results": {"notes": ["The parameters are for atoms at rest. Velocities are for the γ ray of 77.3 keV. The splitting has the sign of eQVzz, for the ground level's tabulated quadrupole moment Q of +547 mb (Stone, IAEA, INDC(NDS)-0833, 2021).", "At Au the isomer shift comes out as +6.36 mm/s.", "By Löwdin's projections in the DFT code, Au's d orbitals hold 9.72 electrons, and dxy + dx²−y² − (dxz + dyz)/2 − dz² is −0.02, with z along the axis of Vzz. These counts move charge from anions to cations, so they compare only between sites with like neighbours, and to about 0.03 electron. A positive imbalance makes Vzz more positive, but uneven p orbitals, which aren't counted, often outweigh it.", "The isomer shift is against a source in Pt, from the density at the nucleus by a straight line that is fitted to the measured shifts of 12 sites. It misses those by nearly a fifth of their range, so the shift isn't given as a value."]}, "run_times": {"this_property": ["r²SCAN single point with electric field gradients (3 atoms, 16,875 k-points): 98 s on 4 vCPUs (Intel Xeon).", "r²SCAN single point with electric field gradients on a coarser k-mesh as a check (3 atoms, 6,480 k-points): 21 s on 4 vCPUs (Intel Xeon).", "r²SCAN single point (3 atoms, 3,600 k-points): 20 s on 4 vCPUs (AMD EPYC).", "Together these used 9.3 vCPU-minutes."]}}